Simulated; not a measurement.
{"reaction": "BEt3 → BHEt2 + C2H4", "what": "β-Hydride elimination from Et in triethylborane, in the gas", "ligands": {"Et": "ethyl"}, "about": "Each species is calculated as one uncharged molecule in vacuum, in its lowest form found, whatever its form in a real solid, liquid or vapour. Molecules are chosen to fill series, and some have never been made.", "series": ["β-Hydride elimination from Et in MEt3, in the gas", "β-Hydride elimination from X in BX3, in the gas", "β-Hydride elimination from Et in BEtZ2, in the gas"], "method": {"program": "The DFT code, in Gaussian basis sets, with all electrons and scalar relativity (X2C).", "structures": "Shapes, conformers and spins were searched with the learned potential OrbMol-v2. The lowest few of each spin were then relaxed in PBE0-D3(BJ), which also gave the harmonic vibrations. That used x2c-TZVPPall on C and H, and the energies' basis on other atoms.", "energies": "Single points on those structures, each with a search for lower electronic states, in x2c-TZVPPall (quadruple zeta from K on) with added diffuse functions, and with no counterpoise correction. Open shells are unrestricted, and so is a singlet where that lowers it. Each species has the spin that is lowest in ωB97M-V, which is the main method. ωB97M(2) is a double hybrid.", "CCSD(T)": "On restricted Hartree–Fock orbitals, in x2c-TZVPPall, plus MP2's change on going to x2c-QZVPPall with added diffuse functions. Hf to Hg instead have cc-pwCVTZ-PP and cc-pwCVQZ-PP, with core potentials. The valence is correlated, with any shells just under it, and the rest is frozen. It isn't extrapolated to a complete basis.", "thermal_terms": "An ideal gas at 1 bar, of rigid rotors with PBE0-D3(BJ)'s unscaled harmonic vibrations. The entropy of modes under about 100 cm⁻¹ is damped by Grimme's formula. Only one conformer counts, so entropies and free energies of floppy molecules are rough. All the methods share these terms, and the spin–orbit shift.", "charges_and_bond_orders": "Intrinsic charges and spin populations come from the DFT code's own form of intrinsic atomic orbitals, and bond orders are Wiberg–Mayer indices in similar orbitals.", "spin_orbit_coupling": "Only degenerate radicals' first-order lowering is counted, from their PBE0 orbitals, or for a free atom from the DFT code's built-in PBE atom."}, "check_against_measurements": "This kind of step is unchecked, as the check had no such case. On 16 measured enthalpies of reductive elimination (of H2, CH4, SiH4 or a halogen, mostly from groups 13 and 14), ωB97M-V is off by a mean of 11 kJ/mol (3.7%), and passes the marks that were set beforehand.", "check_of_the_search": "Of 139 random reactions that were searched again, with 2.5 times the effort and other random starts, 0 of 263 species and 2 of 32 saddles came out over 4 kJ/mol lower. The largest fall in a barrier was 41 kJ/mol (13%). The reaction enthalpies moved by a mean of 0.1 kJ/mol (0.04%). That leaves out 1 whose repeat hadn't ended.", "products_less_reactants": {"enthalpy_at_298_K_kJ_per_mol": {"ωB97M-V": 138.9, "PBE0-D3(BJ)": 152.4, "r²SCAN-D4": 144.7, "ωB97M(2)": 138.8, "CCSD(T)": 133.3}, "agreement": "The 5 values agree on its sign. They span 19 kJ/mol, or 14% of ωB97M-V's.", "its_parts_kJ_per_mol": {"ωB97M-V electronic energy": 152.3, "spin–orbit shift": 0.0, "PBE0-D3(BJ) zero-point energy": -16.3, "heating to 298 K": 3.0}, "PBE0-D3(BJ)_entropy_at_298_K_J_per_mol_K": 170, "ωB97M-V_Gibbs_energy_at_1_bar_kJ_per_mol": {"298 K": 88, "500 K": 53, "700 K": 18}, "D3(BJ)_dispersion's_part_of_PBE0's_value_kJ_per_mol": 11.3}, "barrier": {"path": "One step, in the reactant's spin, in which a hydrogen moves from the ligand's β carbon to the centre, through a four-membered ring. No other mechanism was searched, and one may be faster.", "search": "It's the lowest found in 32 tries with the learned potential OrbMol-v2, refined in ωB97M-V. Only the potential's own saddle, which lies close by, was followed downhill to both sides.", "check_against_measurements": "A check on 9 measured activation energies (of β-hydride elimination from alkyls of B, Al and Ga, and of the decay of SiH4, Si2H6 and GeH4) missed its marks, as only 5 gave a saddle in PBE0. With ωB97M-V added for such saddles, 9 of the same cases give one, and ωB97M-V is off by a mean of 10 kJ/mol (6.3%), and most on Si2H6, whose saddle lies under its products. Its changes between like molecules are 83% off, and too few are clear for a verdict.", "notes": ["PBE0-D3(BJ) gave no saddle here that could be followed down to both sides, so for this barrier the structures and vibrations of the saddle and the reactants are ωB97M-V's."], "from_the_separate_reactants_to_the_saddle_without_tunnelling": {"enthalpy_at_298_K_kJ_per_mol": {"ωB97M-V": 141.2, "PBE0-D3(BJ)": 136.6, "r²SCAN-D4": 132.7, "ωB97M(2)": 142.0, "CCSD(T)": 140.1}, "agreement": "The 5 values agree on its sign. They span 9 kJ/mol, or 7% of ωB97M-V's.", "its_parts_kJ_per_mol": {"ωB97M-V electronic energy": 145.7, "spin–orbit shift": 0.0, "ωB97M-V zero-point energy": -0.4, "heating to 298 K": -4.1}, "ωB97M-V_entropy_at_298_K_J_per_mol_K": -22, "ωB97M-V_Gibbs_energy_at_1_bar_kJ_per_mol": {"298 K": 148, "500 K": 150, "700 K": 153}, "D3(BJ)_dispersion's_part_of_PBE0's_value_kJ_per_mol": -3.7}, "saddle_in_ωB97M-V_with_PBE0's_charges_and_orders": {"imaginary_wavenumber_cm⁻¹": 277, "breaking": [{"bond": "C–H", "length_Å": 1.842, "order": 0.12}, {"bond": "B–C", "length_Å": 1.832, "order": 0.53}], "forming": [{"bond": "B–H", "length_Å": 1.236, "order": 0.75}], "moving_hydrogen's_intrinsic_charge_e": 0.07, "centre's_intrinsic_charge_e": 0.0, "atoms_Å": "B 0.000 0.000 0.000; C -0.788 -1.876 1.710; C -0.746 -0.385 1.374; H -1.332 -2.076 2.634; H -1.276 -2.442 0.914; H 0.214 -2.295 1.839; H -1.774 -0.019 1.290; H -0.310 0.166 2.213; C 0.652 1.745 -1.895; C 0.012 1.522 -0.525; H 0.602 2.789 -2.209; H 0.152 1.149 -2.662; H 1.709 1.466 -1.905; H -1.031 1.850 -0.571; H 0.490 2.177 0.211; C 1.270 -1.229 -0.727; C 1.760 -0.428 0.273; H 1.426 -0.982 -1.766; H 0.929 -2.232 -0.521; H -0.486 -0.699 -0.896; H 2.336 0.452 0.031; H 1.836 -0.804 1.282"}}, "rates": {"method": "Transition-state theory for this one path, with no tunnelling or recrossing. It's capped where the step or its reverse would outrun the collisions of hard spheres 5 Å across. It's the forward rate alone, in the high-pressure limit, so a small molecule at a reactor's pressure can be far slower, and a surface far faster. The rates aren't checked against measurements, and an error of 10 kJ/mol changes one 8-fold at 300 °C. The methods share their entropies, whose error can be tenfold too, and isn't in the spread.", "200 °C": {"log10_of_the_rate_per_s": {"ωB97M-V": -3.6, "PBE0-D3(BJ)": -3.1, "r²SCAN-D4": -2.6, "ωB97M(2)": -3.7, "CCSD(T)": -3.5}, "spread_across_methods_in_powers_of_ten": 1.0, "in_ωB97M-V": {"set_by": "the saddle", "ΔH_kJ_per_mol": 140, "log10_of_the_prefactor_of_exp(−ΔH/RT)_per_s": 11.8}}, "300 °C": {"log10_of_the_rate_per_s": {"ωB97M-V": -0.7, "PBE0-D3(BJ)": -0.3, "r²SCAN-D4": 0.1, "ωB97M(2)": -0.8, "CCSD(T)": -0.6}, "spread_across_methods_in_powers_of_ten": 0.9, "in_ωB97M-V": {"set_by": "the saddle", "ΔH_kJ_per_mol": 139, "log10_of_the_prefactor_of_exp(−ΔH/RT)_per_s": 11.9}}, "400 °C": {"log10_of_the_rate_per_s": {"ωB97M-V": 1.3, "PBE0-D3(BJ)": 1.7, "r²SCAN-D4": 2.0, "ωB97M(2)": 1.2, "CCSD(T)": 1.4}, "spread_across_methods_in_powers_of_ten": 0.7, "in_ωB97M-V": {"set_by": "the saddle", "ΔH_kJ_per_mol": 138, "log10_of_the_prefactor_of_exp(−ΔH/RT)_per_s": 12.0}}}, "species": [{"species": "BEt3", "name": "triethylborane", "formula": "C6H15B", "spin": "singlet", "starts_relaxed": {"by the learned potential": 40, "by DFT, until clearly higher": 3}, "in_PBE0-D3(BJ)": {"bonds_to_the_centre": [{"ligand": "Et", "count": 3, "distances_Å": {"B–C": 1.572}, "bond_order": 1.02, "relaxed_force_constant_N_per_m": 358, "ligand's_intrinsic_charge_e": -0.12}], "angles_degrees": {"C–B–C": [120]}, "centre's_charge_e": {"intrinsic": 0.37, "Bader": 1.99}, "dipole_moment_D": 0.01, "highest_filled_level_eV": -7.89, "orbital_gap_eV": 7.68, "zero_point_energy_kJ_per_mol": 523.2, "entropy_at_298_K_J_per_mol_K": 398, "strongest_harmonic_infrared_bands_[cm⁻¹,km/mol]": [[1139, 62], [1346, 121], [3001, 75], [3042, 108], [3110, 198]], "atoms_Å": "B 0.000 0.000 0.000; C -2.039 0.482 1.646; C -0.763 -0.289 1.343; H -2.473 0.195 2.606; H -1.859 1.559 1.680; H -2.801 0.311 0.881; H -0.036 -0.152 2.157; H -0.956 -1.371 1.375; C 0.202 1.335 -2.297; C -0.553 1.077 -1.002; H -0.277 2.106 -2.904; H 0.266 0.432 -2.910; H 1.227 1.662 -2.106; H -1.597 0.807 -1.218; H -0.661 2.013 -0.434; C 1.824 -1.834 0.641; C 1.320 -0.783 -0.338; H 1.092 -2.632 0.783; H 2.750 -2.300 0.299; H 2.021 -1.403 1.625; H 1.189 -1.225 -1.336; H 2.098 -0.024 -0.512"}}, {"species": "BHEt2", "name": "diethylborane", "formula": "C4H11B", "spin": "singlet", "starts_relaxed": {"by the learned potential": 32, "by DFT, until clearly higher": 3}, "in_PBE0-D3(BJ)": {"bonds_to_the_centre": [{"ligand": "H", "count": 1, "distances_Å": {"B–H": 1.205}, "bond_order": 0.96, "relaxed_force_constant_N_per_m": 352, "ligand's_intrinsic_charge_e": 0.0}, {"ligand": "Et", "count": 2, "distances_Å": {"B–C": 1.561}, "bond_order": 1.05, "relaxed_force_constant_N_per_m": 375, "ligand's_intrinsic_charge_e": -0.11}], "angles_degrees": {"C–B–C": [124], "C–B–H": [117, 119]}, "centre's_charge_e": {"intrinsic": 0.22, "Bader": 1.96}, "dipole_moment_D": 0.53, "highest_filled_level_eV": -8.21, "orbital_gap_eV": 7.55, "zero_point_energy_kJ_per_mol": 372.7, "entropy_at_298_K_J_per_mol_K": 349, "strongest_harmonic_infrared_bands_[cm⁻¹,km/mol]": [[1182, 47], [1358, 102], [2547, 158], [3043, 80], [3113, 123]], "atoms_Å": "B 0.000 0.000 0.000; H 1.085 0.488 0.191; C -2.330 -0.733 1.038; C -0.957 -0.106 1.229; H -2.926 -0.174 0.312; H -2.900 -0.765 1.969; H -2.253 -1.757 0.666; H -0.397 -0.632 2.017; H -1.047 0.909 1.642; C 0.564 -0.154 -2.570; C -0.360 -0.531 -1.421; H 0.558 0.925 -2.740; H 0.277 -0.634 -3.508; H 1.596 -0.437 -2.353; H -1.405 -0.295 -1.657; H -0.378 -1.628 -1.295"}}, {"species": "C2H4", "name": "ethylene", "formula": "C2H4", "smiles": "C=C", "spin": "singlet"}], "run_times": ["search over shapes, conformers and spins, with the learned potential OrbMol-v2, 3 runs (6 to 22 atoms): 14 to 121 s each on 4 vCPUs (AMD EPYC).", "PBE0-D3(BJ) relaxations and vibrations, in the DFT code (22 atoms): 53 s on 8 vCPUs (AMD EPYC).", "single points in four functionals, with PBE0's charges and bond orders, in the DFT code, 3 runs (22 atoms): 50 to 60 s each on 8 vCPUs (AMD EPYC).", "PBE0-D3(BJ) relaxations and vibrations, in the DFT code, 2 runs (6 to 16 atoms): 10 to 54 s each on 4 vCPUs (AMD EPYC).", "single points in four functionals, with PBE0's charges and bond orders, in the DFT code, 2 runs (6 to 16 atoms): 17 to 59 s each on 4 vCPUs (AMD EPYC).", "CCSD(T) in a triple-zeta basis, and MP2 in a quadruple-zeta one, in the DFT code, 4 runs (16 to 22 atoms): 29 to 252 s each on 16 vCPUs (AMD EPYC).", "CCSD(T) in a triple-zeta basis, and MP2 in a quadruple-zeta one, in the DFT code (6 atoms): 5 s on 4 vCPUs (AMD EPYC).", "search for the saddle point, with the learned potential OrbMol-v2 (22 atoms): 231 s on 4 vCPUs (AMD EPYC).", "PBE0-D3(BJ) saddle search and vibrations, in the DFT code (22 atoms): 279 s on 8 vCPUs (AMD EPYC).", "ωB97M-V saddle search, relaxations and vibrations, in the DFT code (22 atoms): 96 s on 16 vCPUs (AMD EPYC)."]}